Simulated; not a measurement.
{"formula": "LaSi", "space_group": "Cmcm", "property": "surface energy and work function", "of": {"face": "(0 1 0)", "termination": "La, with 2 Si at 1.80 Å beneath it as cut"}, "method": {"name": "r²SCAN on a slab", "program": "dft", "known_error": "In our r²SCAN tests on four faces of Fe and Ni, work functions were 0.25 to 1.0 eV too low, and Fe's mean surface energy matched measurement; other magnets' are untested."}, "notes": ["The slab was started in the crystal's magnetic order, and no other was tried at the face.", "The surface stress is rough: in our test on one face of a metal, it went from 0.8 to 1.9 N/m with the mesh and the thickness.", "The cut breaks 13.0 La–La (3.79 Å) and 13.0 La–Si (3.24 Å) bonds per nm², for the two new faces together.", "The slab is bare and stoichiometric. A learned potential (PET-OMat) chose its cut and starting positions, from which r²SCAN relaxed it. A reconstruction may have been missed, and no other thickness was tried."], "caution": "The crystal's structure or ground state is in some doubt; see the notes after the results.", "values": {"surface_energy_J_per_m2": 0.9, "work_function_eV": 2.03, "tensile_surface_stress_averaged_over_directions_N_per_m": 0.3, "outer_atoms_move_out_from_slab_middle_A": {"La": -0.31}}, "structure": {"cell": {"a": 4.609, "b": 13.468, "c": 6.65}, "sites": [["La", "4c", 0, 0.0517, 0.25], ["La", "4c", 0, 0.7754, 0.25], ["Si", "8f", 0, 0.4089, 0.0639]], "relaxed_in": "r²SCAN", "starting_structure": "a calculated one from the Materials Project", "slab": {"atoms": 16, "thickness_A": 13.5, "surface_cell": {"a": 4.61, "b": 6.65, "gamma": 90.0}}}, "ground_state": {"method": "r²SCAN", "program": "dft", "energy_above_hull_meV_per_atom": 0, "magnetic_order": "ferromagnetic", "kind_of_order_is_decided_in_this_method": false}, "notes_on_the_results": {"notes": ["The remaining notes are on the crystal's structure and ground state.", "The magnetic order is undecided, since a rougher run with opposed spins, which are slight within the atomic spheres, ended near or below parallel spins and wasn't followed up. DFT often gives a metal weak moments that the real one lacks, so this one's may not be real."]}, "run_times": {"this_property": ["The learned potential PET-OMat, first guess at the structure, which DFT may not use (8 atoms): 8 s on 4 vCPUs (Intel Xeon).", "The learned potential PET-OMat, screening and relaxations of candidate slabs, 3 runs (at most 96 atoms): from 30 s (1 face) to 89 s (13 faces) on 16 vCPUs, summing to 2.5 min.", "r²SCAN relaxation in a fixed cell, 3 runs (spin-polarised, cell with vacuum): from 78 s (16 atoms, 48 k-points, 5 steps) to 5.2 min (24 atoms, 32 k-points, 7 steps) on 16 vCPUs (AMD EPYC), summing to 8.9 min.", "r²SCAN single point, 6 runs (spin-polarised): from 67 s (16 atoms, 108 k-points, cell with vacuum) to 4.4 min (24 atoms, 72 k-points, cell with vacuum) on 16 vCPUs (AMD EPYC), summing to 15 min.", "Together these used 7.0 vCPU-hours.", "These runs were for 3 cuts of its faces together."]}}